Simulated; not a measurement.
{"formula": "Ca3Te2S", "space_group": "P-3m1", "property": "dielectric response", "method": {"name": "r²SCAN perturbation theory for the field, and r²SCAN+rVV10 finite displacements for the vibrations, at 0 K", "program": "dft", "known_error": "In our tests against measurements, in r²SCAN, electronic permittivities of main-group and closed-shell compounds were typically 4% too high (65 crystals), and static ones under 20 were 4% off (85, mostly measured at room temperature)."}, "notes": ["The indices and the reflectance, at normal incidence, hold well below the gap and above the vibrations, and the polarisability is by Clausius and Mossotti's relation. A single permittivity is a mean over directions, and the single index and the reflectance follow from the mean electronic permittivity. The principal indices are listed lowest first, and the birefringence is their spread.", "Tensors have x along a and y in the plane of a and b, and a Born tensor is that of the atom at its site's listed position, with a row for each direction of the field. An element's sites are numbered in the structure's order.", "The listed frequencies are harmonic, at Γ and transverse, with each degenerate set given once. Stability away from Γ wasn't calculated.", "The values leave out spin–orbit coupling.", "The remaining notes are on the crystal's structure and ground state.", "The gap in r²SCAN+rVV10 is typically 20 to 30% too narrow, by our tests.", "With spin–orbit coupling a gap in r²SCAN+rVV10 is usually too narrow, so it needn't be nearer the real one than the gap without."], "structure": {"cell": {"a": 4.319, "c": 10.655}, "sites": [["Ca", "1a", 0, 0, 0], ["Ca", "2d", "1/3", "2/3", 0.3549], ["Te", "2d", "1/3", "2/3", 0.8229], ["S", "1b", 0, 0, 0.5]], "relaxed_in": "r²SCAN+rVV10", "starting_structure": "a calculated one from the Open Quantum Materials Database"}, "values": {"static_permittivity": 11.5, "electronic_permittivity": 5.62, "ionic_permittivity": 5.88, "refractive_index": 2.37, "principal_refractive_indices": [2.356, 2.378, 2.378], "birefringence": 0.022, "reflectance_below_the_gap": 0.165, "electronic_polarisability_Å3_per_formula_unit": 24.9, "static_permittivity_tensor": [[11.6, 0, 0], [0, 11.6, 0], [0, 0, 11.4]], "electronic_permittivity_tensor": [[5.66, 0, 0], [0, 5.66, 0], [0, 0, 5.55]], "born_charges_e": [{"site": "Ca1", "mean": 2.26, "tensor": [[2.27, 0, 0], [0, 2.27, 0], [0, 0, 2.24]]}, {"site": "Ca2", "mean": 2.41, "tensor": [[2.37, 0, 0], [0, 2.37, 0], [0, 0, 2.48]]}, {"site": "Te", "mean": -2.24, "tensor": [[-2.24, 0, 0], [0, -2.24, 0], [0, 0, -2.26]]}, {"site": "S", "mean": -2.58, "tensor": [[-2.54, 0, 0], [0, -2.54, 0], [0, 0, -2.66]]}], "infrared_active_frequencies_cm-1": [109, 151, 168, 189, 192, 261], "permittivity_that_each_adds": [0.1, 0.37, 0.87, 2.96, 1.48, 0.1], "other_optical_frequencies_cm-1": [78, 107, 156, 244], "highest_polar_longitudinal_frequency_cm-1": 287}, "ground_state": {"method": "r²SCAN+rVV10", "program": "dft", "energy_above_hull_meV_per_atom": 46, "magnetic_order": "none"}, "notes_on_the_results": {"notes": ["Of the 5.88 that the ions add to the mean permittivity, 2.96 comes from the vibration at 189 cm⁻¹ (kinetic energy 57% S and 42% Ca), 1.48 from that at 192 cm⁻¹ (59% Ca and 36% S) and 0.87 from that at 168 cm⁻¹ (78% Ca and 18% Te). The lowest vibration that adds 0.1 or more is at 109 cm⁻¹ (51% Ca, 32% S and 18% Te), and adds 0.10. The polar vibrations' mean frequency, weighted by what each adds and taken over inverse squares, is 181 cm⁻¹.", "The lowest optical vibration's kinetic energy is 87% Te and 13% Ca, and the highest one's 63% Ca and 34% S.", "The structure's symmetry forbids piezoelectricity."]}, "run_times": {"this_property": ["r²SCAN+rVV10 finite-difference Γ-point phonons with their ground state (6 atoms, 144 k-points): 15 s on 16 vCPUs (AMD EPYC).", "r²SCAN DFPT permittivity and Born charges with their ground state (6 atoms, 144 k-points, further k-points of its own for the field's response): 17 s on 16 vCPUs (AMD EPYC).", "Together these used 8.5 vCPU-minutes."]}}